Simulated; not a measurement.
{"material": "amorphous Mg₀.₈Al₀.₂O₁.₁ on SiGe₃", "family": "amorphous insulators on silicon, germanium and other cubic channels", "design": {"channel": "SiGe3", "host": "Mg", "guest": "Al", "share": 0.2, "nitrogen": 0}, "what": "one cell of amorphous Mg₀.₈Al₀.₂O₁.₁", "formula": "Al12Mg48O66", "method": "Quenched from the melt with the learned potential PET-MAD, which also gave the vibrations, and relaxed with its cell in r²SCAN (our DFT code). The gap with vibrations is from one snapshot, so its difference from the gap at rest is noisy. A gap is at Γ. It passes over one filled level for every 20 anions, and up to as many empty ones that are spread over fewer than ten atoms. The optical permittivity is from r²SCAN in VASP.", "check_against_measurements": {"summary": "This method failed its check, against internal photoemission from one group on 12 channels and photoemission from seven groups on silicon. Between channels, a change in the insulator's conduction edge over the channel's valence edge was 0.68 eV off (root mean square), where 0.5 was allowed and predicting no change gives 0.70. A change of insulator was 0.69 eV off for electrons, against 0.64, and 0.87 for holes, against 0.92. Without silica, both were about twice as far off as predicting no change. Against internal photoemission, the conduction edges of insulators other than silica lay 0.5 eV too low on silicon, on average, and 0.5 eV too high on germanium. Barriers for holes were 0.7 eV too high on average, and Al₂O₃'s and HfO₂'s on silicon 0.9 to 2.3 eV too high. Nine of the alloy channels weren't compared, SiGe among them. The channel's gap, which the barrier for electrons subtracts, is unchecked, as are the density, the permittivity and the bonds.", "properties": {}}, "caveats": ["By our own rule, a cell is partly crystallised if its cations' strongest Bragg peak is over half a perfect crystal's. Glassy ones have 0.15 to 0.4 of it, and some lie between.", "The hybrid's gaps of these glasses can miss those of real films by about 2 eV either way. Silica's is 9.9 eV against a measured 8.9 (Afanas'ev and Stesmans, 2000)."], "quench_ps": 14.1, "partly_crystallised": false, "density_g_cm3": 2.733, "optical_permittivity_zz": 2.721, "gap_ev": {"r2scan": 3.605, "hse06": 4.6, "dielectric_dependent_pbe0": 6.452, "dielectric_dependent_pbe0_with_vibrations": 6.244}, "cations": {"Al": {"anions_around": 4.0, "median_bond_angstrom": 1.761}, "Mg": {"anions_around": 4.292, "median_bond_angstrom": 2.003}}, "largest_force_left_ev_angstrom": 0.021, "structure_from_learned_potential": {"lattice_angstrom": [[11.562, 0.0, 0.0], [0.0, 11.562, 0.0], [0.0, 0.0, 11.562]], "sites_fractional": [["Mg", 0.8542, 0.9312, 0.9772], ["O", 0.8851, 0.6869, 0.4019], ["Mg", 0.8059, 0.6538, 0.0106], ["O", 0.8587, 0.9082, 0.3321], ["Mg", 0.5922, 0.6466, 0.5054], ["Mg", 0.7989, 0.8136, 0.4718], ["Mg", 0.5552, 0.2558, 0.891], ["Mg", 0.8868, 0.8484, 0.7289], ["Al", 0.7695, 0.0353, 0.3276], ["O", 0.6373, 0.805, 0.5166], ["O", 0.8015, 0.3959, 0.3642], ["O", 0.491, 0.9555, 0.6443], ["Mg", 0.1651, 0.1921, 0.185], ["Al", 0.5481, 0.3375, 0.1562], ["O", 0.1096, 0.8551, 0.6962], ["Al", 0.365, 0.3826, 0.7816], ["O", 0.9246, 0.6964, 0.6543], ["Mg", 0.6553, 0.9012, 0.6568], ["O", 0.2707, 0.8279, 0.1467], ["Al", 0.8676, 0.0732, 0.5676], ["O", 0.6378, 0.6682, 0.9507], ["O", 0.6211, 0.2456, 0.057], ["O", 0.692, 0.99, 0.0043], ["Mg", 0.1142, 0.945, 0.8481], ["O", 0.9897, 0.4415, 0.7087], ["O", 0.0531, 0.0285, 0.2642], ["Al", 0.1144, 0.9436, 0.573], ["O", 0.6359, 0.571, 0.368], ["O", 0.1139, 0.59, 0.0799], ["O", 0.622, 0.0119, 0.3435], ["O", 0.5318, 0.781, 0.2291], ["Mg", 0.386, 0.9006, 0.7658], ["Mg", 0.3816, 0.2755, 0.3235], ["O", 0.7828, 0.129, 0.4512], ["O", 0.422, 0.6791, 0.504], ["O", 0.3059, 0.3945, 0.4154], ["Al", 0.1201, 0.3222, 0.9117], ["Mg", 0.3633, 0.5069, 0.1524], ["O", 0.3524, 0.4701, 0.6555], ["O", 0.0557, 0.4664, 0.2851], ["O", 0.009, 0.2505, 0.1906], ["O", 0.4447, 0.8825, 0.9272], ["Mg", 0.4703, 0.844, 0.5095], ["O", 0.9478, 0.9655, 0.8346], ["Mg", 0.4889, 0.1292, 0.6605], ["Mg", 0.02, 0.6843, 0.5076], ["O", 0.5607, 0.2899, 0.3015], ["Mg", 0.8689, 0.4091, 0.8621], ["Mg", 0.3438, 0.3147, 0.5588], ["O", 0.1785, 0.2862, 0.5959], ["Mg", 0.0608, 0.4225, 0.1154], ["O", 0.5455, 0.4912, 0.1298], ["Mg", 0.8154, 0.2996, 0.5035], ["O", 0.4552, 0.0173, 0.1678], ["Mg", 0.5194, 0.5468, 0.9656], ["Mg", 0.9449, 0.3401, 0.3123], ["Mg", 0.5525, 0.0756, 0.0505], ["Mg", 0.311, 0.5637, 0.4441], ["O", 0.855, 0.5862, 0.8578], ["O", 0.2276, 0.4104, 0.8419], ["O", 0.8072, 0.1208, 0.212], ["O", 0.1865, 0.3154, 0.0499], ["O", 0.3575, 0.5962, 0.9992], ["Mg", 0.3305, 0.2323, 0.0414], ["Mg", 0.2884, 0.9873, 0.199], ["O", 0.7345, 0.3868, 0.7659], ["O", 0.8151, 0.9368, 0.5992], ["Mg", 0.0171, 0.2833, 0.6508], ["Mg", 0.6057, 0.4235, 0.6749], ["O", 0.3764, 0.244, 0.7193], ["O", 0.591, 0.5916, 0.6701], ["O", 0.8222, 0.2258, 0.8931], ["Mg", 0.1294, 0.6164, 0.2468], ["Mg", 0.6137, 0.6324, 0.2092], ["O", 0.0773, 0.8493, 0.4607], ["Mg", 0.0841, 0.764, 0.0691], ["Mg", 0.1246, 0.1659, 0.4655], ["Mg", 0.2282, 0.1506, 0.7128], ["O", 0.1183, 0.6128, 0.7854], ["O", 0.4944, 0.4126, 0.8536], ["O", 0.0881, 0.2088, 0.8121], ["O", 0.2399, 0.0888, 0.0764], ["Mg", 0.3634, 0.7579, 0.271], ["O", 0.3921, 0.3312, 0.1594], ["O", 0.2628, 0.0133, 0.8102], ["Al", 0.9655, 0.5876, 0.751], ["Mg", 0.6364, 0.4093, 0.3895], ["O", 0.2533, 0.1525, 0.3295], ["Mg", 0.7042, 0.6527, 0.7881], ["Mg", 0.602, 0.1788, 0.4278], ["O", 0.1468, 0.564, 0.5184], ["O", 0.0013, 0.4003, 0.9582], ["Mg", 0.9552, 0.128, 0.8787], ["Mg", 0.8771, 0.7548, 0.2207], ["O", 0.6429, 0.3267, 0.5363], ["O", 0.1747, 0.7991, 0.9207], ["O", 0.016, 0.0608, 0.5545], ["O", 0.721, 0.8251, 0.7928], ["O", 0.0467, 0.7719, 0.2396], ["O", 0.9054, 0.7896, 0.0481], ["O", 0.445, 0.1776, 0.4943], ["O", 0.2984, 0.6045, 0.2787], ["Mg", 0.1672, 0.4798, 0.6736], ["Al", 0.5199, 0.9277, 0.2691], ["Al", 0.0207, 0.8939, 0.3268], ["O", 0.6197, 0.17, 0.7554], ["Mg", 0.8066, 0.5592, 0.3333], ["O", 0.4396, 0.1521, 0.9483], ["Mg", 0.4214, 0.6255, 0.6661], ["O", 0.8583, 0.202, 0.654], ["O", 0.9353, 0.0718, 0.0355], ["O", 0.2314, 0.0403, 0.5624], ["O", 0.3955, 0.9114, 0.3689], ["O", 0.3305, 0.7425, 0.7398], ["Al", 0.1853, 0.748, 0.774], ["Al", 0.752, 0.2374, 0.759], ["O", 0.7809, 0.625, 0.1771], ["Mg", 0.343, 0.056, 0.4413], ["Al", 0.9548, 0.1095, 0.1782], ["Mg", 0.7693, 0.1521, 0.0416], ["Mg", 0.3398, 0.019, 0.9596], ["Mg", 0.6138, 0.8451, 0.9329], ["Mg", 0.1288, 0.4145, 0.4346], ["Mg", 0.1983, 0.5575, 0.9396], ["Mg", 0.3372, 0.7686, 0.0028], ["O", 0.9978, 0.2925, 0.4657]]}, "structure_after_r2scan": {"lattice_angstrom": [[11.721, 0.232, 0.066], [0.232, 11.363, -0.166], [0.066, -0.166, 11.623]], "sites_fractional": [["Mg", 0.8552, 0.9307, 0.9779], ["O", 0.8884, 0.6844, 0.4022], ["Mg", 0.8018, 0.6531, 0.011], ["O", 0.8583, 0.9046, 0.3323], ["Mg", 0.591, 0.6415, 0.5096], ["Mg", 0.7939, 0.8141, 0.4691], ["Mg", 0.5616, 0.2526, 0.8932], ["Mg", 0.8767, 0.8487, 0.7311], ["Al", 0.772, 0.0367, 0.3257], ["O", 0.6366, 0.8005, 0.5167], ["O", 0.8071, 0.3966, 0.3655], ["O", 0.4879, 0.9509, 0.6484], ["Mg", 0.1728, 0.2158, 0.1778], ["Al", 0.5449, 0.3387, 0.1589], ["O", 0.1199, 0.8533, 0.6936], ["Al", 0.3651, 0.3776, 0.7826], ["O", 0.9291, 0.6977, 0.6571], ["Mg", 0.6513, 0.897, 0.6583], ["O", 0.2781, 0.8419, 0.1475], ["Al", 0.8643, 0.07, 0.5684], ["O", 0.6369, 0.6647, 0.9527], ["O", 0.6193, 0.2443, 0.0593], ["O", 0.6923, 0.9884, 0.0077], ["Mg", 0.1139, 0.9508, 0.8429], ["O", 0.9878, 0.4388, 0.7117], ["O", 0.0426, 0.0351, 0.2881], ["Al", 0.116, 0.937, 0.5705], ["O", 0.6366, 0.5723, 0.3661], ["O", 0.1122, 0.5907, 0.0782], ["O", 0.6281, 0.0117, 0.3439], ["O", 0.5329, 0.7834, 0.2247], ["Mg", 0.385, 0.8941, 0.7663], ["Mg", 0.3859, 0.2717, 0.3221], ["O", 0.7846, 0.1277, 0.452], ["O", 0.4219, 0.6773, 0.5103], ["O", 0.3116, 0.3953, 0.416], ["Al", 0.1178, 0.322, 0.9088], ["Mg", 0.3636, 0.5127, 0.1542], ["O", 0.3578, 0.4659, 0.6603], ["O", 0.0675, 0.4652, 0.2859], ["O", 0.0124, 0.2517, 0.1893], ["O", 0.4443, 0.8846, 0.9274], ["Mg", 0.4711, 0.8426, 0.5095], ["O", 0.9459, 0.9633, 0.8344], ["Mg", 0.4891, 0.1252, 0.6601], ["Mg", 0.0195, 0.6799, 0.5104], ["O", 0.5608, 0.2916, 0.3016], ["Mg", 0.8706, 0.4116, 0.8548], ["Mg", 0.3437, 0.3151, 0.5589], ["O", 0.1797, 0.3019, 0.6005], ["Mg", 0.055, 0.43, 0.1117], ["O", 0.5423, 0.4929, 0.1311], ["Mg", 0.8169, 0.2977, 0.5012], ["O", 0.4606, 0.0318, 0.1802], ["Mg", 0.5177, 0.5472, 0.967], ["Mg", 0.9546, 0.3471, 0.3156], ["Mg", 0.5507, 0.0765, 0.054], ["Mg", 0.308, 0.5687, 0.4443], ["O", 0.8559, 0.5895, 0.8573], ["O", 0.2265, 0.4059, 0.8415], ["O", 0.8112, 0.1234, 0.2143], ["O", 0.1876, 0.3296, 0.0456], ["O", 0.3562, 0.5987, 0.003], ["Mg", 0.3337, 0.2449, 0.0332], ["Mg", 0.2961, 0.0042, 0.1948], ["O", 0.7313, 0.3895, 0.7703], ["O", 0.8076, 0.9369, 0.6016], ["Mg", 0.0191, 0.2798, 0.6425], ["Mg", 0.6031, 0.418, 0.6769], ["O", 0.3724, 0.2371, 0.7169], ["O", 0.5902, 0.5894, 0.6726], ["O", 0.8122, 0.2174, 0.8942], ["Mg", 0.132, 0.6194, 0.2457], ["Mg", 0.6152, 0.6319, 0.2087], ["O", 0.0804, 0.8395, 0.4582], ["Mg", 0.073, 0.7632, 0.062], ["Mg", 0.1025, 0.1372, 0.4307], ["Mg", 0.227, 0.15, 0.7045], ["O", 0.1172, 0.6107, 0.79], ["O", 0.49, 0.4079, 0.857], ["O", 0.0865, 0.203, 0.8114], ["O", 0.2458, 0.1023, 0.0715], ["Mg", 0.3651, 0.7667, 0.2666], ["O", 0.3913, 0.3336, 0.161], ["O", 0.262, 0.0139, 0.8054], ["Al", 0.9679, 0.5892, 0.7533], ["Mg", 0.642, 0.4084, 0.3864], ["O", 0.2527, 0.1514, 0.3205], ["Mg", 0.7022, 0.6456, 0.7898], ["Mg", 0.602, 0.1805, 0.4297], ["O", 0.1489, 0.5618, 0.5235], ["O", 0.9916, 0.3898, 0.9603], ["Mg", 0.954, 0.1304, 0.8847], ["Mg", 0.8782, 0.7531, 0.219], ["O", 0.6451, 0.3295, 0.5323], ["O", 0.1694, 0.8033, 0.9225], ["O", 0.0103, 0.0514, 0.552], ["O", 0.7156, 0.8211, 0.7923], ["O", 0.0447, 0.7745, 0.233], ["O", 0.9, 0.7861, 0.0481], ["O", 0.4456, 0.1755, 0.4925], ["O", 0.2977, 0.614, 0.2808], ["Mg", 0.1676, 0.4721, 0.6745], ["Al", 0.5233, 0.9317, 0.2727], ["Al", 0.0173, 0.8903, 0.3317], ["O", 0.621, 0.1738, 0.7459], ["Mg", 0.804, 0.5617, 0.3342], ["O", 0.4446, 0.153, 0.9456], ["Mg", 0.4217, 0.6207, 0.6684], ["O", 0.8589, 0.2048, 0.6522], ["O", 0.9408, 0.0677, 0.0398], ["O", 0.2237, 0.0388, 0.5525], ["O", 0.403, 0.9132, 0.3727], ["O", 0.3308, 0.7339, 0.7547], ["Al", 0.1848, 0.7441, 0.7771], ["Al", 0.7521, 0.2366, 0.7587], ["O", 0.7825, 0.6225, 0.177], ["Mg", 0.3395, 0.0601, 0.4403], ["Al", 0.9586, 0.1112, 0.1823], ["Mg", 0.7678, 0.1515, 0.0475], ["Mg", 0.3394, 0.0272, 0.9502], ["Mg", 0.6125, 0.8448, 0.9342], ["Mg", 0.1389, 0.4055, 0.4411], ["Mg", 0.2042, 0.5558, 0.942], ["Mg", 0.3333, 0.7753, 0.0007], ["O", 0.0024, 0.2853, 0.462]]}, "run_times": ["r²SCAN and HSE06 on the channel's crystal in our DFT code (8 atoms): 227 s on 16 vCPUs (AMD EPYC).", "melt, quench and vibrations of the glass with PET-MAD, 6 runs (126 atoms): 2,616 to 4,400 s each on 4 vCPUs (AMD EPYC).", "r²SCAN relaxation of the glass in our DFT code, 6 runs (126 atoms): 61 to 354 s each on 16 vCPUs (AMD EPYC, Intel Xeon).", "levels of the glass in our DFT code, once with HSE06 and twice with dielectric-dependent PBE0, 6 runs (126 atoms): 252 to 393 s each on 16 vCPUs (AMD EPYC, Intel Xeon).", "melt and quench of the insulator on the channel with PET-MAD, 10 runs (251 atoms): 642 to 1,968 s each on 16 vCPUs (AMD EPYC, Intel Xeon).", "r²SCAN relaxation of the stack in our DFT code, 10 runs (251 atoms): 176 to 563 s each on 16 vCPUs (AMD EPYC, Intel Xeon)."]}